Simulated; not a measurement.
{"formula": "CuScS2", "space_group": "P3m1", "property": "Seebeck coefficient against doping and temperature", "of": {"carriers": "electrons"}, "method": {"name": "Boltzmann equation at a constant relaxation time, on r²SCAN's bands with spin–orbit coupling", "program": "The DFT code and BoltzTraP2 26.3.1"}, "notes": ["BoltzTraP2 interpolated the bands from 206 k-points that symmetry leaves distinct, and misses further points near the edges by about 2 meV.", "Each mass is that of one parabolic band with as many electrons and the same conductivity or Seebeck coefficient. Those are of the electrons alone, and count the undoped crystal's own among them.", "The values without an axis are for grains of all orientations side by side.", "While one sign of carrier conducts, the coefficient depends on how the relaxation time changes with energy, and not on its length. The second set of values has scattering in proportion to the density of states, which in doped crystals missed measurements by more, nearly always falling short, and sometimes had the wrong sign.", "Doping only moves the Fermi level in the static crystal's bands, which is crude at 10²¹ per cm³. Phonon drag and polarons are left out, and whether the crystal can be so doped or so heated isn't calculated.", "The remaining notes are on the crystal's structure and ground state.", "r²SCAN puts Cu's and Ag's filled d levels too high, so such a compound's gap is typically 0.6 to 1.1 eV too narrow, and can close."], "caution": "Some of these results are doubtful; see the notes after them.", "structure": {"cell": {"a": 3.735, "c": 5.997}, "sites": [["Cu", "1a", 0, 0, 0], ["Sc", "1b", "1/3", "2/3", 0.3989], ["S", "1a", 0, 0, 0.6232], ["S", "1c", "2/3", "1/3", 0.1401]], "relaxed_in": "r²SCAN", "starting_structure": "a measured one from the Crystallography Open Database"}, "values": {"net_doping_per_cm3": [1e+18, 1e+19, 1e+20, 1e+21], "seebeck_coefficient_microvolt_per_K": {"300 K": [-594, -396, -206, -69], "600 K": [-692, -494, -299, -133], "900 K": [-573, -555, -361, -182]}, "seebeck_coefficient_with_scattering_by_density_of_states_microvolt_per_K": {"300 K": [-539, -342, -157, -29], "600 K": [-628, -430, -236, -70], "900 K": [-442, -481, -289, -111]}, "seebeck_coefficient_by_axis_microvolt_per_K": {"a": {"300 K": [-597, -400, -210, -74], "600 K": [-700, -502, -308, -143], "900 K": [-619, -567, -372, -193]}, "c": {"300 K": [-584, -386, -196, -53], "600 K": [-667, -469, -274, -97], "900 K": [-425, -512, -319, -132]}}, "conductivity_over_relaxation_time_1e18_per_ohm_m_s": {"300 K": [0.033, 0.33, 3.2, 27], "600 K": [0.029, 0.29, 2.9, 25], "900 K": [0.033, 0.26, 2.6, 24]}, "conductivity_over_relaxation_time_by_axis_1e18_per_ohm_m_s": {"a": {"300 K": [0.035, 0.35, 3.5, 31], "600 K": [0.033, 0.33, 3.2, 30], "900 K": [0.037, 0.3, 3.0, 29]}, "c": {"300 K": [0.028, 0.28, 2.7, 19], "600 K": [0.022, 0.22, 2.1, 16], "900 K": [0.023, 0.17, 1.6, 13]}}, "undoped_seebeck_coefficient_microvolt_per_K": {"600 K": -47, "900 K": -2}, "undoped_seebeck_coefficient_with_scattering_by_density_of_states_microvolt_per_K": {"600 K": 207, "900 K": 159}, "undoped_seebeck_coefficient_by_axis_microvolt_per_K": {"a": {"600 K": -163, "900 K": -111}, "c": {"600 K": 201, "900 K": 246}}, "undoped_conductivity_over_relaxation_time_1e18_per_ohm_m_s": {"600 K": 0.00031, "900 K": 0.02}, "undoped_conductivity_over_relaxation_time_by_axis_1e18_per_ohm_m_s": {"a": {"600 K": 0.00032, "900 K": 0.021}, "c": {"600 K": 0.0003, "900 K": 0.018}}, "undoped_carriers_of_each_sign_per_cm3": {"600 K": 5500000000000000.0, "900 K": 3.8e+17}, "fermi_level_above_the_conduction_band_bottom_eV": {"300 K": [-0.11, -0.05, 0.01, 0.15], "600 K": [-0.29, -0.17, -0.04, 0.12], "900 K": [-0.48, -0.31, -0.13, 0.09]}, "conductivity_mass_in_electron_masses": {"300 K": [0.86, 0.86, 0.88, 1.0], "600 K": [0.97, 0.97, 0.98, 1.1], "900 K": [1.1, 1.1, 1.1, 1.2]}, "seebeck_mass_in_electron_masses": {"300 K": [2.2, 2.2, 2.2, 2.4], "600 K": [2.3, 2.3, 2.3, 2.6], "900 K": [2.5, 2.5, 2.6, 2.7]}, "highest_power_factor_over_relaxation_time_1e10_W_per_m_K2_s": {"300 K": 15, "600 K": 45, "900 K": 78}, "doping_at_that_power_factor_per_cm3": {"300 K": 3e+20, "600 K": 1e+21, "900 K": 1e+21}, "seebeck_coefficient_at_that_power_factor_microvolt_per_K": {"300 K": -140, "600 K": -133, "900 K": -182}, "gap_of_these_bands_eV": 1.07}, "ground_state": {"method": "r²SCAN", "program": "dft", "energy_above_hull_meV_per_atom": 0, "magnetic_order": "none"}, "notes_on_the_results": {"notes": ["The undoped crystal's own electrons and holes change the coefficient by 10 μV/K or more up to 10¹⁸ per cm³ at 900 K, and the second set's often at heavier doping and lower temperature too. Those values hang on the gap, and on giving electrons and holes the same relaxation time. r²SCAN usually makes a gap too narrow. HSE06 gives these bands a gap of 1.89 eV.", "The bands have a gap of 1.07 eV, against a gap of 1.09 eV without spin–orbit coupling.", "Within 0.3 eV of their bottom, the conduction bands have minima at L (3 valleys). Valleys with a barrier of under 15 meV between them count as one.", "The undoped values hang on the gap, and the coefficient above all on the assumption that electrons and holes have the same relaxation time. At 600 and 900 K the two sets disagree even in its sign, so the bands alone don't settle it. At 600 K they hold only for a perfect crystal, since a real one's defects can outnumber so few carriers. At 600 K the coefficient can be tens of μV/K off, since the sums count no state over 18 kT from the Fermi level. At 300 K the gap is too wide for the sums to give them.", "The highest power factor is sought among the dopings of 10¹⁷ to 10²¹ per cm³ that give the coefficient the carriers' own sign, and leave the Fermi level within 0.5 eV of the gap. At 600 and 900 K it is still rising at one of those limits."], "on_the_method": {"known_error": "In our only tests with gaps over 1 eV in r²SCAN, on three oxides and TiCoSb, whose gaps reach 2.2 eV, it fell short of all 14 measured coefficients, typically by a third."}}, "run_times": {"this_property": ["r²SCAN+SOC single point with band energies, 2 runs (4 atoms, 144 k-points): 9 s (bands at 8 k-points) and 24 s (bands at 80 k-points) on 4 vCPUs (AMD EPYC).", "r²SCAN+SOC single point with band energies (4 atoms, 144 k-points, bands at 158 k-points): 16 s on 16 vCPUs (AMD EPYC).", "BoltzTraP2, band interpolation and Boltzmann transport (4 atoms, 12 bands, 206 irreducible k-points): 12 s on 4 vCPUs (AMD EPYC).", "BoltzTraP2, band interpolation and search for valleys (4 atoms, 12 bands, 206 irreducible k-points): 6 s on 4 vCPUs (AMD EPYC).", "Together these used 7.7 vCPU-minutes."]}}